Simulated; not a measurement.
{"formula": "PdIn", "space_group": "Pm-3m", "property": "sound speeds, the Debye temperature, and rough estimates of the thermal conductivity", "method": {"name": "Christoffel's equation for sound, starting from the crystal as relaxed in r²SCAN+rVV10", "program": "dft", "run_in": "r²SCAN+rVV10", "by_quantity": ["Debye temperature, longitudinal speed of sound, transverse speed of sound: r²SCAN+rVV10, from the elastic constants"], "in_general": "The elastic constants, from strained cells in the ground state's own method, give the speeds and the Debye temperature. Cahill's model gives the conductivity of a glass, and Slack's formula a rough one for the crystal, with no scattering calculated and the anharmonicity guessed from Poisson's ratio. In our test on 51 measured crystals, with r²SCAN's elastic constants, Slack's was typically off by a factor of 2.6, either way. The ground state's own program gives the stresses. Our own scripts fit the elastic constants to them, and apply the published formulas."}, "values": {"longitudinal_sound_speed_of_a_polycrystal_in_km/s": 4.24, "shear_sound_speed_of_a_polycrystal_in_km/s": 1.88, "Debye_mean_of_the_sound_speeds_in_km/s": 2.07, "highest_sound_speed_in_any_direction_in_km/s": 4.6, "lowest_sound_speed_in_any_direction_in_km/s": 1.27, "acoustic_impedance_of_a_polycrystal_in_MRayl": 45.3, "Debye_temperature_from_the_elastic_constants_in_K": 239, "least_lattice_thermal_conductivity_at_300_K_by_Cahill's_model_in_W/(m_K)": 0.63, "lattice_thermal_conductivity_at_300_K_by_Slack's_formula_in_W/(m_K)": null}, "structure": {"cell": {"a": 3.252}, "sites": [["Pd", "1a", 0, 0, 0], ["In", "1b", 0.5, 0.5, 0.5]], "relaxed_in": "r²SCAN+rVV10", "starting_structure": "a calculated one from the Materials Project"}, "notes_on_the_results": {"notes": ["Sound, from the elastic constants by the DFT code's r²SCAN+rVV10: in a polycrystal 4.24 km/s lengthwise and 1.88 in shear, from a bulk modulus of 142 GPa, a shear modulus of 37.7 GPa and a density of 10.69 g/cm³. Its acoustic impedance is 45.3 MRayl.", "The three waves' speeds in km/s are 3.93, 2.43 and 2.43 along a. Over all directions they range from 1.27 to 4.60.", "Debye temperature: 239 K, from a mean speed of 2.07 km/s, which is over the single crystal's directions and weights the slowest waves most.", "Cahill's model gives 0.63 W/(m K) at 300 K for the conductivity that its lattice would have as a glass, which is roughly the least that it could have.", "In r²SCAN+rVV10 it is a metal, whose electrons carry and scatter heat, so Slack's estimate is left out."]}, "run_times": {"this_calculation": ["r²SCAN+rVV10 relaxation in a fixed cell for the elastic constants, 2 runs (2 atoms, 25×25×25 k-mesh, 1 step): 10 to 18 s each on 16 vCPUs."]}}